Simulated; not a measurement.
{"formula": "Tl2AgScF6", "space_group": "I4/m", "property": "band gap", "method": {"name": "HSE06, without phonons or spin–orbit coupling, but for the values that name the coupling", "program": "dft", "known_error": "In our tests on ten halides of Tl or Pb, HSE06 without spin–orbit coupling missed the measured gap by 0.3 eV on average, either way."}, "notes": ["The change that spin–orbit coupling makes to the gap is from HSE06 made self-consistent with it.", "In our tests on five halides of Tl or Pb, HSE06's gap with the coupling was 0.4 to 1.0 eV narrower than the measured one.", "Coordinates of k are in the reciprocal axes of the conventional cell."], "structure": {"cell": {"a": 6.149, "c": 8.943}, "sites": [["Tl", "4d", 0, 0.5, 0.25], ["Ag", "2a", 0, 0, 0], ["Sc", "2b", 0, 0, 0.5], ["F", "4e", 0, 0, 0.2744], ["F", "8h", 0.2237, 0.3234, 0]], "relaxed_in": "r²SCAN", "starting_structure": "a calculated one from the Open Quantum Materials Database"}, "values": {"band_gap_eV": 4.4, "gap_type": "indirect", "valence_top_at": "zone-boundary point k = (0.5, 0, 0.5)", "conduction_bottom_at": "zone-boundary point k = (0.5, 0.5, 0)", "least_direct_gap_eV": 4.58, "least_direct_gap_at": "zone-boundary point k = (0.5, 0.5, 0)", "band_gap_with_spin_orbit_eV": 4.19, "least_direct_gap_with_spin_orbit_eV": 4.35}, "ground_state": {"method": "r²SCAN", "program": "dft", "energy_above_hull_meV_per_atom": 0, "band_gap_eV": 3.01, "band_gap_with_spin_orbit_eV": 2.8, "magnetic_order": "none"}, "run_times": {"this_property": ["HSE06 single point with band energies, 2 runs (10 atoms, 3×3×3 k-mesh): 7 s (bands at 2 k-points) and 10 s (bands at 5 k-points) on 16 vCPUs (Intel Xeon).", "HSE06+SOC single point with band energies (10 atoms, 3×3×3 k-mesh, bands at 2 k-points): 37 s on 16 vCPUs (Intel Xeon).", "Together these used 14 vCPU-minutes."]}}